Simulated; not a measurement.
{"formula": "RbLiHfSe3", "space_group": "P2_1/m", "property": "orbital make-up of the electronic states", "method": {"name": "r²SCAN+rVV10, with Löwdin's projections of the states", "program": "our DFT code", "known_error": "In our tests on 61 crystals, our DFT code and VASP agreed within 0.05 eV on a centre and 1 point on a share nine times in ten, but another choice of orbitals often changes a share by 10 to 60% of itself, and typically moves a centre by 0.1 eV, or by 0.3 for an early metal's d and 0.7 for a metal's p."}, "notes": ["Our DFT code projects the states on free atoms' orbitals, made orthogonal by Löwdin's method, and our own script averages over energy, so counts and shares are approximate.", "A shell's centre is the mean energy of the middle 80% of its filled states, over all its element's atoms, and its marks are the means around their 10% and 90% points. Its count includes its share of the bonds, so a formally empty shell has one too.", "Energies are from the valence-band top, and states are counted down to −17 eV. A shell may have gaps between its marks, so its centre is a mean and needn't be a level. Weight in a distant band can pull a mark far out, and the centre too.", "The shares of the highest filled and the lowest empty state are means over any states that are degenerate with them. Those within 0.3 eV can differ, since a flatter band nearby can outweigh that state.", "The rest of the states lies in shells that aren't named, such as most elements' outer s, or in no orbital, as between the atoms. Most metals' empty p shells aren't projected on, so their neighbours' counts and shares take in part of that weight.", "These states are calculated without spin–orbit coupling, which would split Hf 5d, Rb 4p and Se 4p.", "The remaining notes are on the crystal's structure and ground state.", "The gap in r²SCAN+rVV10 is typically 20 to 30% too narrow, by our tests.", "With spin–orbit coupling a gap in r²SCAN+rVV10 is usually too narrow, so it needn't be nearer the real one than the gap without."], "values": {"filled_shells": {"Rb 4p": {"electrons_per_atom": 6.0, "centre_eV": -10.65, "lower_mark_eV": -10.9, "upper_mark_eV": -10.5}, "Hf 5d": {"electrons_per_atom": 2.6, "centre_eV": null, "lower_mark_eV": null, "upper_mark_eV": -1.4}, "Se 4p": {"electrons_per_atom": 4.9, "centre_eV": -1.97, "lower_mark_eV": -3.6, "upper_mark_eV": -0.6}}, "shares_within_0.3_eV_of_the_valence_band_top_percent": {"Se 4p": 94, "Hf 5d": 3, "the rest": 3}, "shares_within_0.3_eV_of_the_conduction_band_bottom_percent": {"Hf 5d": 77, "Se 4p": 12, "the rest": 12}, "shares_of_the_highest_filled_state_percent": {"Se 4p": 95, "Hf 5d": 4, "the rest": 1}, "shares_of_the_lowest_empty_state_percent": {"Hf 5d": 75, "Se 4p": 9, "the rest": 16}}, "structure": {"cell": {"a": 8.928, "b": 3.952, "c": 9.607, "beta": 110.25}, "sites": [["Rb", "2e", 0.2224, 0.25, 0.2624], ["Li", "2e", 0.0755, 0.25, 0.6016], ["Hf", "2e", 0.68, 0.25, 0.1551], ["Se", "2e", 0.1291, 0.25, 0.8735], ["Se", "2e", 0.5323, 0.25, 0.8525], ["Se", "2e", 0.7787, 0.25, 0.4412]], "relaxed_in": "r²SCAN+rVV10", "starting_structure": "a calculated one from the Alexandria database"}, "ground_state": {"method": "r²SCAN+rVV10", "program": "our DFT code", "energy_above_hull_meV_per_atom": 0, "magnetic_order": "none"}, "notes_on_the_results": {"notes": ["Part of Hf 5d lies far down, among the s bands, which pull its lower mark down to −10.1 eV, and can pull its centre too, which comes out at −3.12 eV, so neither is given as a value.", "The highest energy at which Rb 4p holds most of the states is −10.50 eV, and the next band begins 6.15 eV above that."]}, "run_times": {"this_property": ["Our DFT code, r²SCAN+rVV10 single point with density of states (12 atoms, 63 k-points, 588-point k-mesh for the density of states): 42 s on 16 vCPUs (Intel Xeon)."]}}